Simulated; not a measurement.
{"formula": "Rb2CuAuF8", "space_group": "Immm", "property": "relaxed structure and formation energy", "method": {"name": "r²SCAN", "program": "dft", "known_error": "On oxides and halides in our tests, it missed measured formation enthalpies by 0.07 eV per atom and volumes by 1% on average. Its competing phases and elements may have used any of our builds. Put on one zero, their energies agreed within 0.13 meV per atom in nine of ten, but about one magnetic run in fifty ended in another state."}, "notes": ["A learned potential took the relaxation's first steps, and DFT finished it. No distortion of lower symmetry was looked for, except any that an order of spins or orbitals brings, so the crystal may be unstable against one.", "The values with spin–orbit coupling rest on a further run, with no atom moved. All the others leave it out.", "The hull is built from a list of measured and predicted phases of these elements, in the same method. Most of those were relaxed by a learned potential and then loosely by DFT, which in a few left the potential's cell as it was.", "In our tests the cohesive energies of 22 transition metals missed by 0.4 eV per atom on average, and a compound carries its elements' errors in proportion.", "A label such as F1 counts that element's sites, in the structure's order.", "The formation energy is relative to bcc Rb, fcc Cu, fcc Au and F₂ molecules.", "Our list of phases has no other structure of this formula, so none was compared.", "r²SCAN puts Cu's and Ag's filled d levels too high, so such a compound's gap is typically 1 to 2 eV too narrow, and can close.", "With spin–orbit coupling a gap in r²SCAN is usually too narrow, so it needn't be nearer the real one than the gap without."], "structure": {"cell": {"a": 5.228, "b": 6.281, "c": 12.003}, "sites": [["Rb", "4i", 0, 0, 0.2881], ["Cu", "2b", 0, 0.5, 0.5], ["Au", "2d", 0.5, 0, 0.5], ["F", "4h", 0, 0.2212, 0.5], ["F", "4j", 0.5, 0, 0.1464], ["F", "8l", 0, 0.2883, 0.1166]], "relaxed_in": "r²SCAN", "before_relaxation": {"source": "a calculated one, made by putting other elements into a structure from the Materials Project or the Crystallography Open Database and relaxing it with the learned potential PET-OMat", "space_group": "Immm", "cell": {"a": 5.567, "b": 6.497, "c": 12.058}, "sites": [["Rb", "4i", 0, 0, 0.2863], ["Cu", "2b", 0, 0.5, 0.5], ["Au", "2d", 0.5, 0, 0.5], ["F", "4h", 0, 0.2258, 0.5], ["F", "4j", 0.5, 0, 0.1479], ["F", "8l", 0, 0.2927, 0.1173]]}}, "values": {"formation_energy_eV_per_atom": -2.042, "energy_above_hull_meV_per_atom": 37, "cohesive_energy_eV_per_atom": 3.36, "band_gap_eV": 1.53, "gap_is_direct": false, "least_direct_gap_eV": 1.65, "density_g_per_cm3": 4.92, "volume_Å3_per_atom": 16.42, "magnetic_order": "none", "formation_energy_with_spin_orbit_eV_per_atom": -2.052, "band_gap_with_spin_orbit_eV": 1.3, "least_direct_gap_with_spin_orbit_eV": 1.37, "dimensions_of_bonding": 3, "is_polar": false, "nearest_neighbours_Å": {"Cu–F": 1.75, "Au–F": 1.93, "Rb–F": 2.74}, "neighbours": {"Rb": "12 F at 2.74 to 3.24 Å [distorted RbF₁₂ anticuboctahedron]", "Cu": "4 F (2 at 1.75 and 2 at 1.76 Å) [CuF₄ square]", "Au": "4 F at 1.93 Å [AuF₄ square]", "F1": "1 Cu at 1.75 Å and 2 Rb at 2.90 Å", "F2": "1 Cu at 1.76 Å and 4 Rb (2 at 3.12 and 2 at 3.24 Å)", "F3": "1 Au at 1.93 Å and 3 Rb (1 at 2.74 and 2 at 3.15 Å)"}, "shortest_distances_of_other_pairs_Å": {"Rb–Au": 3.65}, "lowest_mixture_of_other_formulas": [{"formula": "RbAuF4", "space_group": "I4/mcm", "share_of_atoms": 0.5, "formation_energy_eV_per_atom": -1.954, "structure_is_from": "the Materials Project"}, {"formula": "RbCuF4", "space_group": "P-62m", "share_of_atoms": 0.5, "formation_energy_eV_per_atom": -2.205, "structure_is_from": "our own calculations"}], "energy_above_that_mixture_meV_per_atom": 37}, "notes_on_the_results": {"notes": ["No moments survive from a start with parallel spins.", "The band gap is indirect, from the zone-boundary point k = (0.5, 0.5, 0.5) to the zone-boundary point k = (0.5, 0, 0.5). The least direct gap lies at the zone-boundary point k = (0.5, 0, 0.5). Here k is in the reciprocal axes of the conventional cell."]}, "run_times": {"relaxation_and_ground_state": ["The learned potential PET-MAD, first guess at the structure, which DFT may not use (12 atoms): 21 s on 4 vCPUs (Intel Xeon).", "r²SCAN single point, 3 runs (12 atoms): from 9 s (32 k-points) to 19 s (240 k-points) on 4 vCPUs (Intel Xeon), summing to 42 s.", "r²SCAN relaxation (12 atoms, 48 k-points, 6 steps): 27 s on 4 vCPUs (Intel Xeon).", "r²SCAN single point with band energies, 2 runs (12 atoms, 48 k-points): 16 s (bands at 55 k-points) and 16 s (bands at 22 k-points) on 4 vCPUs (Intel Xeon).", "r²SCAN+SOC single point with band energies, 2 runs (12 atoms, 32 k-points): 10 s (bands at 11 k-points) and 13 s (with a search for the band edges over many further k-points) on 16 vCPUs (Intel Xeon).", "Together these used 14 vCPU-minutes."]}}